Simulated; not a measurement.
{"material": "amorphous Be₀.₆Ti₀.₄O₁.₄ on 4H-SiC", "family": "amorphous insulators on GaN and silicon carbide", "design": {"channel": "4H-SiC", "host": "Be", "guest": "Ti", "share": 0.4, "nitrogen": 0}, "what": "one periodic stack of amorphous Be₀.₆Ti₀.₄O₁.₄ and 4H-SiC(0001), with two interfaces", "formula": "Be29Ti19C120H24O79Si120", "method": "Quenched from the melt with the learned potential PET-MAD, and partly relaxed in r²SCAN with the channel's inner planes held. The barriers use this stack's line-up, HSE06 edges for the channel, and dielectric-dependent PBE0 edges for the vibrating glass. The channel is two mirrored halves, whose backs are capped with hydrogen and face each other across a gap.", "check_against_measurements": {"summary": "Barriers for holes were compared with 18 photoemission values from three groups, mostly of simple oxides on GaN. A change of insulator within one group's values was 0.63 eV off, against 1.03 eV for predicting no change, but among the metal oxides alone it was hardly better than predicting no change. Barriers for electrons failed the same check (1.6 eV off, no better than no change), and oxynitrides, the interface's own dipole and the other properties are unchecked.", "properties": {"barrier for holes": {"bar": "missed, with an error in a change of 0.63 eV, where 0.5 was allowed and predicting no change gives 1.03", "least_change_taken_as_resolved": "0.65 eV"}}, "failed": {"barrier for electrons": "an error in a change of 1.63 eV, against a bar of 0.50 and 1.60 for predicting no change"}}, "known_limit": "Against 12 measured cases on GaN and SiC, ten of this method's conduction edges were within about 0.8 eV, as often high as low. MgO's was about 3 eV too low, and that of an oxide of Al and Ti 1.5 eV too high. So a change in the barrier for electrons between insulators was no better than predicting none.", "caveats": ["By our own rule, a cell is partly crystallised if its cations' strongest Bragg peak is over half a perfect crystal's. Glassy ones have 0.15 to 0.4 of it, and some lie between.", "The hybrid's gaps of these glasses can miss those of real films by about 2 eV either way. Silica's is 9.9 eV against a measured 8.9 (Afanas'ev and Stesmans, 2000), and MgO's barriers on GaN are 2.3 eV for holes and 0.1 for electrons, against a measured 1.2 and 2.8 (Supardan and colleagues, 2019)."], "quench_ps": 15.0, "partly_crystallised": false, "strongest_bragg_peak_of_the_cations": 0.214, "barriers_ev": {"electrons": 0.073, "holes": 2.054}, "r2scan_gap_at_one_k_point_ev": 1.626, "largest_force_left_ev_angstrom": 0.058, "structure_from_learned_potential": {"lattice_angstrom": [[9.228, 5.328, 0.0], [-9.228, 5.328, 0.0], [0.0, 0.0, 44.071]], "sites_fractional": [["Si", 0.0012, 0.5081, 0.6226], ["Si", 0.1676, 0.836, 0.6202], ["Si", 0.998, 0.9967, 0.6216], ["Si", 0.166, 0.3363, 0.624], ["Si", 0.3321, 0.6695, 0.6211], ["Si", 0.327, 0.1639, 0.6231], ["Si", 0.4976, 0.5023, 0.6207], ["Si", 0.6683, 0.8336, 0.6231], ["Si", 0.4996, 0.0024, 0.6238], ["Si", 0.6635, 0.3356, 0.6212], ["Si", 0.8312, 0.668, 0.6193], ["Si", 0.8322, 0.1691, 0.6214], ["C", 0.167, 0.6696, 0.6065], ["C", 0.3345, 0.0027, 0.6076], ["C", 0.1629, 0.1675, 0.6085], ["C", 0.331, 0.5012, 0.6077], ["C", 0.5025, 0.8363, 0.6087], ["C", 0.4945, 0.3322, 0.6082], ["C", 0.6648, 0.668, 0.6064], ["C", 0.8328, 0.0006, 0.6082], ["C", 0.6648, 0.1687, 0.6081], ["C", 0.8322, 0.501, 0.6074], ["C", 0.9994, 0.8327, 0.6063], ["C", 0.0004, 0.3382, 0.6089], ["Si", 0.1667, 0.667, 0.5643], ["Si", 0.334, 0.0007, 0.5649], ["Si", 0.1659, 0.167, 0.5653], ["Si", 0.3326, 0.4998, 0.5648], ["Si", 0.5007, 0.8341, 0.5653], ["Si", 0.4984, 0.3325, 0.5649], ["Si", 0.6661, 0.6671, 0.5642], ["Si", 0.8331, 0.9998, 0.565], ["Si", 0.6658, 0.1667, 0.565], ["Si", 0.8334, 0.5, 0.5645], ["Si", 1.0, 0.8333, 0.564], ["Si", 0.0005, 0.3345, 0.5654], ["C", 0.1667, 0.5, 0.5505], ["C", 0.3333, 0.8333, 0.5505], ["C", 0.1667, 1.0, 0.5505], ["C", 0.3333, 0.3333, 0.5505], ["C", 0.5, 0.6667, 0.5505], ["C", 0.5, 0.1667, 0.5505], ["C", 0.6667, 0.5, 0.5505], ["C", 0.8333, 0.8333, 0.5505], ["C", 0.6667, 1.0, 0.5505], ["C", 0.8333, 0.3333, 0.5505], ["C", 0.0, 0.6667, 0.5505], ["C", 0.0, 0.1667, 0.5505], ["Si", 0.1667, 0.5, 0.5076], ["Si", 0.3333, 0.8333, 0.5076], ["Si", 0.1667, 1.0, 0.5076], ["Si", 0.3333, 0.3333, 0.5076], ["Si", 0.5, 0.6667, 0.5076], ["Si", 0.5, 0.1667, 0.5076], ["Si", 0.6667, 0.5, 0.5076], ["Si", 0.8333, 0.8333, 0.5076], ["Si", 0.6667, 1.0, 0.5076], ["Si", 0.8333, 0.3333, 0.5076], ["Si", 0.0, 0.6667, 0.5076], ["Si", 0.0, 0.1667, 0.5076], ["C", 0.1667, 0.6667, 0.4932], ["C", 0.3333, 0.0, 0.4932], ["C", 0.1667, 0.1667, 0.4932], ["C", 0.3333, 0.5, 0.4932], ["C", 0.5, 0.8333, 0.4932], ["C", 0.5, 0.3333, 0.4932], ["C", 0.6667, 0.6667, 0.4932], ["C", 0.8333, 0.0, 0.4932], ["C", 0.6667, 0.1667, 0.4932], ["C", 0.8333, 0.5, 0.4932], ["C", 0.0, 0.8333, 0.4932], ["C", 0.0, 0.3333, 0.4932], ["Si", 0.1667, 0.6667, 0.4504], ["Si", 0.3333, 0.0, 0.4504], ["Si", 0.1667, 0.1667, 0.4504], ["Si", 0.3333, 0.5, 0.4504], ["Si", 0.5, 0.8333, 0.4504], ["Si", 0.5, 0.3333, 0.4504], ["Si", 0.6667, 0.6667, 0.4504], ["Si", 0.8333, 0.0, 0.4504], ["Si", 0.6667, 0.1667, 0.4504], ["Si", 0.8333, 0.5, 0.4504], ["Si", 0.0, 0.8333, 0.4504], ["Si", 0.0, 0.3333, 0.4504], ["C", 1.0, 0.5, 0.4363], ["C", 0.1667, 0.8333, 0.4363], ["C", 0.0, 0.0, 0.4363], ["C", 0.1667, 0.3333, 0.4363], ["C", 0.3333, 0.6667, 0.4363], ["C", 0.3333, 0.1667, 0.4363], ["C", 0.5, 0.5, 0.4363], ["C", 0.6667, 0.8333, 0.4363], ["C", 0.5, 1.0, 0.4363], ["C", 0.6667, 0.3333, 0.4363], ["C", 0.8333, 0.6667, 0.4363], ["C", 0.8333, 0.1667, 0.4363], ["Si", 1.0, 0.5, 0.3933], ["Si", 0.1667, 0.8333, 0.3933], ["Si", 0.0, 0.0, 0.3933], ["Si", 0.1667, 0.3333, 0.3933], ["Si", 0.3333, 0.6667, 0.3933], ["Si", 0.3333, 0.1667, 0.3933], ["Si", 0.5, 0.5, 0.3933], ["Si", 0.6667, 0.8333, 0.3933], ["Si", 0.5, 1.0, 0.3933], ["Si", 0.6667, 0.3333, 0.3933], ["Si", 0.8333, 0.6667, 0.3933], ["Si", 0.8333, 0.1667, 0.3933], ["C", 0.1667, 0.6667, 0.379], ["C", 0.3333, 0.0, 0.379], ["C", 0.1667, 0.1667, 0.379], ["C", 0.3333, 0.5, 0.379], ["C", 0.5, 0.8333, 0.379], ["C", 0.5, 0.3333, 0.379], ["C", 0.6667, 0.6667, 0.379], ["C", 0.8333, 0.0, 0.379], ["C", 0.6667, 0.1667, 0.379], ["C", 0.8333, 0.5, 0.379], ["C", 0.0, 0.8333, 0.379], ["C", 0.0, 0.3333, 0.379], ["H", 0.1667, 0.6667, 0.3547], ["H", 0.3333, 0.0, 0.3547], ["H", 0.1667, 0.1667, 0.3547], ["H", 0.3333, 0.5, 0.3547], ["H", 0.5, 0.8333, 0.3547], ["H", 0.5, 0.3333, 0.3547], ["H", 0.6667, 0.6667, 0.3547], ["H", 0.8333, 0.0, 0.3547], ["H", 0.6667, 0.1667, 0.3547], ["H", 0.8333, 0.5, 0.3547], ["H", 0.0, 0.8333, 0.3547], ["H", 0.0, 0.3333, 0.3547], ["Si", 0.001, 0.498, 0.9992], ["Si", 0.1626, 0.8295, 0.9995], ["Si", 0.0004, 0.006, 0.9983], ["Si", 0.1718, 0.3357, 0.0013], ["Si", 0.3304, 0.6655, 0.002], ["Si", 0.3306, 0.1653, 0.0008], ["Si", 0.4978, 0.5045, 0.0014], ["Si", 0.6691, 0.8331, 0.9992], ["Si", 0.4982, 0.0061, 0.999], ["Si", 0.6659, 0.3318, 0.0001], ["Si", 0.8237, 0.6601, 0.0004], ["Si", 0.8266, 0.1652, 0.9979], ["C", 0.1632, 0.6657, 0.0151], ["C", 0.3292, 0.9977, 0.0141], ["C", 0.1665, 0.1669, 0.0152], ["C", 0.3329, 0.5019, 0.0164], ["C", 0.5001, 0.837, 0.0124], ["C", 0.4989, 0.3344, 0.0133], ["C", 0.6646, 0.6665, 0.0161], ["C", 0.8333, 0.0025, 0.0132], ["C", 0.6638, 0.1668, 0.0148], ["C", 0.8339, 0.4983, 0.0139], ["C", 0.9954, 0.8327, 0.0118], ["C", 0.999, 0.331, 0.0127], ["Si", 0.1657, 0.6663, 0.0574], ["Si", 0.3327, 0.9993, 0.057], ["Si", 0.1663, 0.1665, 0.0574], ["Si", 0.3334, 0.5003, 0.0581], ["Si", 0.5005, 0.8346, 0.0564], ["Si", 0.4999, 0.3336, 0.0569], ["Si", 0.6664, 0.6668, 0.0577], ["Si", 0.8336, 0.0007, 0.0563], ["Si", 0.6662, 0.1664, 0.0571], ["Si", 0.8337, 0.4996, 0.057], ["Si", 0.999, 0.8335, 0.0562], ["Si", 0.9994, 0.3327, 0.0565], ["C", 0.1667, 0.5, 0.0713], ["C", 0.3333, 0.8333, 0.0713], ["C", 0.1667, 1.0, 0.0713], ["C", 0.3333, 0.3333, 0.0713], ["C", 0.5, 0.6667, 0.0713], ["C", 0.5, 0.1667, 0.0713], ["C", 0.6667, 0.5, 0.0713], ["C", 0.8333, 0.8333, 0.0713], ["C", 0.6667, 1.0, 0.0713], ["C", 0.8333, 0.3333, 0.0713], ["C", 0.0, 0.6667, 0.0713], ["C", 0.0, 0.1667, 0.0713], ["Si", 0.1667, 0.5, 0.1143], ["Si", 0.3333, 0.8333, 0.1143], ["Si", 0.1667, 1.0, 0.1143], ["Si", 0.3333, 0.3333, 0.1143], ["Si", 0.5, 0.6667, 0.1143], ["Si", 0.5, 0.1667, 0.1143], ["Si", 0.6667, 0.5, 0.1143], ["Si", 0.8333, 0.8333, 0.1143], ["Si", 0.6667, 1.0, 0.1143], ["Si", 0.8333, 0.3333, 0.1143], ["Si", 0.0, 0.6667, 0.1143], ["Si", 0.0, 0.1667, 0.1143], ["C", 0.1667, 0.6667, 0.1286], ["C", 0.3333, 0.0, 0.1286], ["C", 0.1667, 0.1667, 0.1286], ["C", 0.3333, 0.5, 0.1286], ["C", 0.5, 0.8333, 0.1286], ["C", 0.5, 0.3333, 0.1286], ["C", 0.6667, 0.6667, 0.1286], ["C", 0.8333, 0.0, 0.1286], ["C", 0.6667, 0.1667, 0.1286], ["C", 0.8333, 0.5, 0.1286], ["C", 0.0, 0.8333, 0.1286], ["C", 0.0, 0.3333, 0.1286], ["Si", 0.1667, 0.6667, 0.1714], ["Si", 0.3333, 0.0, 0.1714], ["Si", 0.1667, 0.1667, 0.1714], ["Si", 0.3333, 0.5, 0.1714], ["Si", 0.5, 0.8333, 0.1714], ["Si", 0.5, 0.3333, 0.1714], ["Si", 0.6667, 0.6667, 0.1714], ["Si", 0.8333, 0.0, 0.1714], ["Si", 0.6667, 0.1667, 0.1714], ["Si", 0.8333, 0.5, 0.1714], ["Si", 0.0, 0.8333, 0.1714], ["Si", 0.0, 0.3333, 0.1714], ["C", 1.0, 0.5, 0.1856], ["C", 0.1667, 0.8333, 0.1856], ["C", 0.0, 0.0, 0.1856], ["C", 0.1667, 0.3333, 0.1856], ["C", 0.3333, 0.6667, 0.1856], ["C", 0.3333, 0.1667, 0.1856], ["C", 0.5, 0.5, 0.1856], ["C", 0.6667, 0.8333, 0.1856], ["C", 0.5, 1.0, 0.1856], ["C", 0.6667, 0.3333, 0.1856], ["C", 0.8333, 0.6667, 0.1856], ["C", 0.8333, 0.1667, 0.1856], ["Si", 1.0, 0.5, 0.2285], ["Si", 0.1667, 0.8333, 0.2285], ["Si", 0.0, 0.0, 0.2285], ["Si", 0.1667, 0.3333, 0.2285], ["Si", 0.3333, 0.6667, 0.2285], ["Si", 0.3333, 0.1667, 0.2285], ["Si", 0.5, 0.5, 0.2285], ["Si", 0.6667, 0.8333, 0.2285], ["Si", 0.5, 1.0, 0.2285], ["Si", 0.6667, 0.3333, 0.2285], ["Si", 0.8333, 0.6667, 0.2285], ["Si", 0.8333, 0.1667, 0.2285], ["C", 0.1667, 0.6667, 0.2428], ["C", 0.3333, 0.0, 0.2428], ["C", 0.1667, 0.1667, 0.2428], ["C", 0.3333, 0.5, 0.2428], ["C", 0.5, 0.8333, 0.2428], ["C", 0.5, 0.3333, 0.2428], ["C", 0.6667, 0.6667, 0.2428], ["C", 0.8333, 0.0, 0.2428], ["C", 0.6667, 0.1667, 0.2428], ["C", 0.8333, 0.5, 0.2428], ["C", 0.0, 0.8333, 0.2428], ["C", 0.0, 0.3333, 0.2428], ["H", 0.1667, 0.6667, 0.2671], ["H", 0.3333, 0.0, 0.2671], ["H", 0.1667, 0.1667, 0.2671], ["H", 0.3333, 0.5, 0.2671], ["H", 0.5, 0.8333, 0.2671], ["H", 0.5, 0.3333, 0.2671], ["H", 0.6667, 0.6667, 0.2671], ["H", 0.8333, 0.0, 0.2671], ["H", 0.6667, 0.1667, 0.2671], ["H", 0.8333, 0.5, 0.2671], ["H", 0.0, 0.8333, 0.2671], ["H", 0.0, 0.3333, 0.2671], ["O", 0.7199, 0.3564, 0.8674], ["O", 0.6584, 0.2173, 0.8154], ["O", 0.3194, 0.5519, 0.7111], ["O", 0.3221, 0.6746, 0.6581], ["Be", 0.9803, 0.5241, 0.6957], ["O", 0.9632, 0.3263, 0.907], ["O", 0.6499, 0.4785, 0.824], ["O", 0.6241, 0.5068, 0.7566], ["Be", 0.4912, 0.532, 0.9073], ["O", 0.6622, 0.3603, 0.658], ["O", 0.4775, 0.1122, 0.8607], ["O", 0.4822, 0.816, 0.7051], ["O", 0.6813, 0.8145, 0.9635], ["Ti", 0.2605, 0.2886, 0.8849], ["Be", 0.3349, 0.5105, 0.9519], ["Ti", 0.2893, 0.012, 0.8738], ["Ti", 0.2895, 0.0188, 0.7663], ["Be", 0.3308, 0.1721, 0.6967], ["Be", 0.8409, 0.83, 0.6734], ["Be", 0.6523, 0.6657, 0.952], ["Ti", 0.3013, 0.7181, 0.7294], ["O", 0.9187, 0.0516, 0.7566], ["Be", 0.2277, 0.4683, 0.762], ["O", 0.9933, 0.9591, 0.6582], ["Ti", 0.1786, 0.345, 0.7037], ["O", 0.8788, 0.827, 0.71], ["O", 0.8271, 0.167, 0.658], ["O", 0.4448, 0.8438, 0.8174], ["Ti", 0.0224, 0.652, 0.8377], ["O", 0.2931, 0.9816, 0.9154], ["Ti", 0.5097, 0.0284, 0.7031], ["Ti", 0.2552, 0.6068, 0.8897], ["O", 0.896, 0.4908, 0.8215], ["Be", 0.0762, 0.6343, 0.7754], ["O", 0.2174, 0.8465, 0.8532], ["Be", 0.1532, 0.9759, 0.6716], ["O", 0.17, 0.8108, 0.9624], ["O", 0.4502, 0.3879, 0.8923], ["O", 0.4979, 0.0428, 0.9619], ["Be", 0.7637, 0.4853, 0.9475], ["O", 0.7064, 0.967, 0.7978], ["O", 0.5037, 0.7539, 0.7633], ["Be", 0.7273, 0.3852, 0.831], ["O", 0.6191, 0.6186, 0.7066], ["O", 0.2098, 0.3445, 0.9647], ["Be", 0.6161, 0.2099, 0.8809], ["O", 0.654, 0.6517, 0.9156], ["O", 0.3701, 0.464, 0.7689], ["O", 0.5788, 0.6808, 0.8167], ["O", 0.5064, 0.5159, 0.6579], ["O", 0.7837, 0.7759, 0.7697], ["O", 0.1508, 0.7238, 0.8041], ["Ti", 0.7433, 0.6601, 0.8336], ["Be", 0.7969, 0.9306, 0.7744], ["O", 0.493, 0.5289, 0.9644], ["Be", 0.9918, 0.212, 0.7661], ["O", 0.1468, 0.6728, 0.7053], ["O", 0.9307, 0.2468, 0.794], ["O", 0.8508, 0.6466, 0.8704], ["Be", 0.5402, 0.8637, 0.7894], ["Be", 0.1874, 0.1913, 0.9515], ["O", 0.2264, 0.1332, 0.8611], ["O", 0.7977, 0.1642, 0.9618], ["O", 0.8161, 0.6721, 0.6572], ["O", 0.0791, 0.5499, 0.8655], ["Be", 0.3653, 0.0511, 0.9462], ["Ti", 0.5687, 0.8288, 0.8464], ["O", 0.3589, 0.0166, 0.8049], ["O", 0.1562, 0.1725, 0.9169], ["Be", 0.8029, 0.4923, 0.8861], ["O", 0.8442, 0.491, 0.919], ["Be", 0.6636, 0.1652, 0.9468], ["O", 0.1896, 0.594, 0.7609], ["Be", 0.2945, 0.851, 0.8195], ["Be", 0.9457, 0.4334, 0.9286], ["O", 0.179, 0.6878, 0.9166], ["Be", 0.1781, 0.6943, 0.6697], ["Ti", 0.8651, 0.1905, 0.6977], ["O", 0.3044, 0.6376, 0.9654], ["O", 0.9789, 0.3787, 0.7044], ["Ti", 0.5519, 0.6224, 0.7767], ["O", 0.1213, 0.3239, 0.7477], ["O", 0.4695, 0.1662, 0.7058], ["O", 0.5028, 0.0069, 0.6606], ["O", 0.3168, 0.1526, 0.9632], ["O", 0.7242, 0.7927, 0.862], ["O", 0.6936, 0.1083, 0.7175], ["O", 0.1795, 0.0208, 0.707], ["Be", 0.0124, 0.015, 0.9246], ["O", 0.0298, 0.0429, 0.962], ["O", 0.1703, 0.8386, 0.6578], ["Ti", 0.8211, 0.7867, 0.8964], ["O", 0.1745, 0.3449, 0.6611], ["O", 0.326, 0.3093, 0.7128], ["O", 0.3594, 0.9165, 0.7401], ["O", 0.0073, 0.8594, 0.915], ["O", 0.6656, 0.1533, 0.9096], ["O", 0.2944, 0.1359, 0.6596], ["Ti", 0.0154, 0.989, 0.7277], ["Be", 0.951, 0.7904, 0.7821], ["O", 0.0205, 0.5488, 0.6588], ["O", 0.9266, 0.7633, 0.8173], ["Ti", 0.7899, 0.634, 0.739], ["O", 0.3585, 0.2009, 0.7624], ["O", 0.6818, 0.0155, 0.8587], ["O", 0.8243, 0.5318, 0.7068], ["O", 0.946, 0.6538, 0.7623], ["O", 0.3505, 0.538, 0.9168], ["O", 0.7803, 0.624, 0.964], ["Ti", 0.4885, 0.6665, 0.6874], ["Be", 0.3804, 0.3426, 0.7484], ["O", 0.0182, 0.5094, 0.9616], ["Ti", 0.823, 0.1372, 0.8933], ["Be", 0.0314, 0.3796, 0.8703], ["Be", 0.1434, 0.831, 0.9252], ["O", 0.0101, 0.1426, 0.7036], ["O", 0.425, 0.7404, 0.8734], ["Ti", 0.6781, 0.5132, 0.6799], ["Ti", 0.7921, 0.1552, 0.82], ["Be", 0.1759, 0.6599, 0.9515], ["O", 0.0856, 0.9346, 0.7652], ["Be", 0.4968, 0.1199, 0.8248], ["O", 0.1959, 0.4101, 0.8705], ["O", 0.9131, 0.2311, 0.8555], ["O", 0.6831, 0.8223, 0.6606], ["O", 0.8675, 0.9924, 0.9056], ["O", 0.6755, 0.3314, 0.9625]]}, "structure_after_r2scan": {"lattice_angstrom": [[9.228, 5.328, 0.0], [-9.228, 5.328, 0.0], [0.0, 0.0, 44.071]], "sites_fractional": [["Si", 0.002, 0.5057, 0.6222], ["Si", 0.1679, 0.8342, 0.6199], ["Si", 0.999, 0.9956, 0.6214], ["Si", 0.1671, 0.3346, 0.6227], ["Si", 0.3326, 0.6684, 0.6212], ["Si", 0.3283, 0.1623, 0.6228], ["Si", 0.499, 0.5015, 0.6207], ["Si", 0.6695, 0.8323, 0.6232], ["Si", 0.5004, 0.0009, 0.6238], ["Si", 0.6644, 0.3349, 0.6213], ["Si", 0.8321, 0.6666, 0.6193], ["Si", 0.8336, 0.1685, 0.6216], ["C", 0.1672, 0.668, 0.6064], ["C", 0.3352, 0.0011, 0.6075], ["C", 0.1642, 0.166, 0.6083], ["C", 0.3325, 0.5006, 0.6077], ["C", 0.5032, 0.8349, 0.6089], ["C", 0.4955, 0.3313, 0.6082], ["C", 0.666, 0.667, 0.6065], ["C", 0.8337, 0.0002, 0.6085], ["C", 0.666, 0.1679, 0.6084], ["C", 0.8331, 0.4999, 0.6074], ["C", 0.9999, 0.8318, 0.6062], ["C", 0.0009, 0.3364, 0.6087], ["Si", 0.1667, 0.6668, 0.5643], ["Si", 0.3342, 0.0004, 0.5649], ["Si", 0.166, 0.1665, 0.5651], ["Si", 0.333, 0.4999, 0.5648], ["Si", 0.501, 0.8338, 0.5654], ["Si", 0.4985, 0.3323, 0.565], ["Si", 0.6662, 0.667, 0.5642], ["Si", 0.8332, 0.9997, 0.5651], ["Si", 0.6661, 0.1666, 0.5651], ["Si", 0.8336, 0.4998, 0.5645], ["Si", 1.0, 0.8329, 0.564], ["Si", 0.0004, 0.3342, 0.5652], ["C", 0.1667, 0.5, 0.5505], ["C", 0.3333, 0.8333, 0.5505], ["C", 0.1667, 1.0, 0.5505], ["C", 0.3333, 0.3333, 0.5505], ["C", 0.5, 0.6667, 0.5505], ["C", 0.5, 0.1667, 0.5505], ["C", 0.6667, 0.5, 0.5505], ["C", 0.8333, 0.8333, 0.5505], ["C", 0.6667, 1.0, 0.5505], ["C", 0.8333, 0.3333, 0.5505], ["C", 0.0, 0.6667, 0.5505], ["C", 0.0, 0.1667, 0.5505], ["Si", 0.1667, 0.5, 0.5076], ["Si", 0.3333, 0.8333, 0.5076], ["Si", 0.1667, 1.0, 0.5076], ["Si", 0.3333, 0.3333, 0.5076], ["Si", 0.5, 0.6667, 0.5076], ["Si", 0.5, 0.1667, 0.5076], ["Si", 0.6667, 0.5, 0.5076], ["Si", 0.8333, 0.8333, 0.5076], ["Si", 0.6667, 1.0, 0.5076], ["Si", 0.8333, 0.3333, 0.5076], ["Si", 0.0, 0.6667, 0.5076], ["Si", 0.0, 0.1667, 0.5076], ["C", 0.1667, 0.6667, 0.4932], ["C", 0.3333, 0.0, 0.4932], ["C", 0.1667, 0.1667, 0.4932], ["C", 0.3333, 0.5, 0.4932], ["C", 0.5, 0.8333, 0.4932], ["C", 0.5, 0.3333, 0.4932], ["C", 0.6667, 0.6667, 0.4932], ["C", 0.8333, 0.0, 0.4932], ["C", 0.6667, 0.1667, 0.4932], ["C", 0.8333, 0.5, 0.4932], ["C", 0.0, 0.8333, 0.4932], ["C", 0.0, 0.3333, 0.4932], ["Si", 0.1667, 0.6667, 0.4504], ["Si", 0.3333, 0.0, 0.4504], ["Si", 0.1667, 0.1667, 0.4504], ["Si", 0.3333, 0.5, 0.4504], ["Si", 0.5, 0.8333, 0.4504], ["Si", 0.5, 0.3333, 0.4504], ["Si", 0.6667, 0.6667, 0.4504], ["Si", 0.8333, 0.0, 0.4504], ["Si", 0.6667, 0.1667, 0.4504], ["Si", 0.8333, 0.5, 0.4504], ["Si", 0.0, 0.8333, 0.4504], ["Si", 0.0, 0.3333, 0.4504], ["C", 1.0, 0.5, 0.4363], ["C", 0.1667, 0.8333, 0.4363], ["C", 0.0, 0.0, 0.4363], ["C", 0.1667, 0.3333, 0.4363], ["C", 0.3333, 0.6667, 0.4363], ["C", 0.3333, 0.1667, 0.4363], ["C", 0.5, 0.5, 0.4363], ["C", 0.6667, 0.8333, 0.4363], ["C", 0.5, 1.0, 0.4363], ["C", 0.6667, 0.3333, 0.4363], ["C", 0.8333, 0.6667, 0.4363], ["C", 0.8333, 0.1667, 0.4363], ["Si", 1.0, 0.5, 0.3933], ["Si", 0.1667, 0.8333, 0.3933], ["Si", 0.0, 0.0, 0.3933], ["Si", 0.1667, 0.3333, 0.3933], ["Si", 0.3333, 0.6667, 0.3933], ["Si", 0.3333, 0.1667, 0.3933], ["Si", 0.5, 0.5, 0.3933], ["Si", 0.6667, 0.8333, 0.3933], ["Si", 0.5, 1.0, 0.3933], ["Si", 0.6667, 0.3333, 0.3933], ["Si", 0.8333, 0.6667, 0.3933], ["Si", 0.8333, 0.1667, 0.3933], ["C", 0.1667, 0.6667, 0.379], ["C", 0.3333, 0.0, 0.379], ["C", 0.1667, 0.1667, 0.379], ["C", 0.3333, 0.5, 0.379], ["C", 0.5, 0.8333, 0.379], ["C", 0.5, 0.3333, 0.379], ["C", 0.6667, 0.6667, 0.379], ["C", 0.8333, 0.0, 0.379], ["C", 0.6667, 0.1667, 0.379], ["C", 0.8333, 0.5, 0.379], ["C", 0.0, 0.8333, 0.379], ["C", 0.0, 0.3333, 0.379], ["H", 0.1667, 0.6667, 0.3547], ["H", 0.3333, 0.0, 0.3547], ["H", 0.1667, 0.1667, 0.3547], ["H", 0.3333, 0.5, 0.3547], ["H", 0.5, 0.8333, 0.3547], ["H", 0.5, 0.3333, 0.3547], ["H", 0.6667, 0.6667, 0.3547], ["H", 0.8333, 0.0, 0.3547], ["H", 0.6667, 0.1667, 0.3547], ["H", 0.8333, 0.5, 0.3547], ["H", 0.0, 0.8333, 0.3547], ["H", 0.0, 0.3333, 0.3547], ["Si", 0.0029, 0.4974, 0.9996], ["Si", 0.1647, 0.8287, 0.9996], ["Si", 0.0017, 0.0044, 0.9986], ["Si", 0.1726, 0.3345, 0.0012], ["Si", 0.3322, 0.6646, 0.0021], ["Si", 0.3321, 0.1646, 0.0009], ["Si", 0.4995, 0.503, 0.0016], ["Si", 0.6704, 0.832, 0.999], ["Si", 0.4999, 0.005, 0.9993], ["Si", 0.667, 0.331, 0.0003], ["Si", 0.8259, 0.6597, 0.0005], ["Si", 0.8285, 0.1644, 0.9982], ["C", 0.1652, 0.6652, 0.0151], ["C", 0.3307, 0.9971, 0.0141], ["C", 0.1676, 0.166, 0.0151], ["C", 0.3342, 0.5007, 0.0163], ["C", 0.5016, 0.8359, 0.0123], ["C", 0.5001, 0.3334, 0.0134], ["C", 0.6662, 0.6658, 0.0159], ["C", 0.8342, 0.0013, 0.0131], ["C", 0.6654, 0.1661, 0.0149], ["C", 0.8354, 0.4978, 0.0139], ["C", 0.9972, 0.8318, 0.0117], ["C", 0.0004, 0.3302, 0.0128], ["Si", 0.1659, 0.6662, 0.0574], ["Si", 0.3328, 0.9991, 0.057], ["Si", 0.1665, 0.1664, 0.0574], ["Si", 0.3335, 0.5, 0.0581], ["Si", 0.5008, 0.8344, 0.0564], ["Si", 0.5001, 0.3334, 0.0569], ["Si", 0.6666, 0.6667, 0.0577], ["Si", 0.8336, 0.0004, 0.0563], ["Si", 0.6664, 0.1663, 0.0572], ["Si", 0.8339, 0.4994, 0.057], ["Si", 0.9992, 0.8331, 0.0562], ["Si", 0.9997, 0.3324, 0.0565], ["C", 0.1667, 0.5, 0.0713], ["C", 0.3333, 0.8333, 0.0713], ["C", 0.1667, 1.0, 0.0713], ["C", 0.3333, 0.3333, 0.0713], ["C", 0.5, 0.6667, 0.0713], ["C", 0.5, 0.1667, 0.0713], ["C", 0.6667, 0.5, 0.0713], ["C", 0.8333, 0.8333, 0.0713], ["C", 0.6667, 1.0, 0.0713], ["C", 0.8333, 0.3333, 0.0713], ["C", 0.0, 0.6667, 0.0713], ["C", 0.0, 0.1667, 0.0713], ["Si", 0.1667, 0.5, 0.1143], ["Si", 0.3333, 0.8333, 0.1143], ["Si", 0.1667, 1.0, 0.1143], ["Si", 0.3333, 0.3333, 0.1143], ["Si", 0.5, 0.6667, 0.1143], ["Si", 0.5, 0.1667, 0.1143], ["Si", 0.6667, 0.5, 0.1143], ["Si", 0.8333, 0.8333, 0.1143], ["Si", 0.6667, 1.0, 0.1143], ["Si", 0.8333, 0.3333, 0.1143], ["Si", 0.0, 0.6667, 0.1143], ["Si", 0.0, 0.1667, 0.1143], ["C", 0.1667, 0.6667, 0.1286], ["C", 0.3333, 0.0, 0.1286], ["C", 0.1667, 0.1667, 0.1286], ["C", 0.3333, 0.5, 0.1286], ["C", 0.5, 0.8333, 0.1286], ["C", 0.5, 0.3333, 0.1286], ["C", 0.6667, 0.6667, 0.1286], ["C", 0.8333, 0.0, 0.1286], ["C", 0.6667, 0.1667, 0.1286], ["C", 0.8333, 0.5, 0.1286], ["C", 0.0, 0.8333, 0.1286], ["C", 0.0, 0.3333, 0.1286], ["Si", 0.1667, 0.6667, 0.1714], ["Si", 0.3333, 0.0, 0.1714], ["Si", 0.1667, 0.1667, 0.1714], ["Si", 0.3333, 0.5, 0.1714], ["Si", 0.5, 0.8333, 0.1714], ["Si", 0.5, 0.3333, 0.1714], ["Si", 0.6667, 0.6667, 0.1714], ["Si", 0.8333, 0.0, 0.1714], ["Si", 0.6667, 0.1667, 0.1714], ["Si", 0.8333, 0.5, 0.1714], ["Si", 0.0, 0.8333, 0.1714], ["Si", 0.0, 0.3333, 0.1714], ["C", 1.0, 0.5, 0.1856], ["C", 0.1667, 0.8333, 0.1856], ["C", 0.0, 0.0, 0.1856], ["C", 0.1667, 0.3333, 0.1856], ["C", 0.3333, 0.6667, 0.1856], ["C", 0.3333, 0.1667, 0.1856], ["C", 0.5, 0.5, 0.1856], ["C", 0.6667, 0.8333, 0.1856], ["C", 0.5, 1.0, 0.1856], ["C", 0.6667, 0.3333, 0.1856], ["C", 0.8333, 0.6667, 0.1856], ["C", 0.8333, 0.1667, 0.1856], ["Si", 1.0, 0.5, 0.2285], ["Si", 0.1667, 0.8333, 0.2285], ["Si", 0.0, 0.0, 0.2285], ["Si", 0.1667, 0.3333, 0.2285], ["Si", 0.3333, 0.6667, 0.2285], ["Si", 0.3333, 0.1667, 0.2285], ["Si", 0.5, 0.5, 0.2285], ["Si", 0.6667, 0.8333, 0.2285], ["Si", 0.5, 1.0, 0.2285], ["Si", 0.6667, 0.3333, 0.2285], ["Si", 0.8333, 0.6667, 0.2285], ["Si", 0.8333, 0.1667, 0.2285], ["C", 0.1667, 0.6667, 0.2428], ["C", 0.3333, 0.0, 0.2428], ["C", 0.1667, 0.1667, 0.2428], ["C", 0.3333, 0.5, 0.2428], ["C", 0.5, 0.8333, 0.2428], ["C", 0.5, 0.3333, 0.2428], ["C", 0.6667, 0.6667, 0.2428], ["C", 0.8333, 0.0, 0.2428], ["C", 0.6667, 0.1667, 0.2428], ["C", 0.8333, 0.5, 0.2428], ["C", 0.0, 0.8333, 0.2428], ["C", 0.0, 0.3333, 0.2428], ["H", 0.1667, 0.6667, 0.2671], ["H", 0.3333, 0.0, 0.2671], ["H", 0.1667, 0.1667, 0.2671], ["H", 0.3333, 0.5, 0.2671], ["H", 0.5, 0.8333, 0.2671], ["H", 0.5, 0.3333, 0.2671], ["H", 0.6667, 0.6667, 0.2671], ["H", 0.8333, 0.0, 0.2671], ["H", 0.6667, 0.1667, 0.2671], ["H", 0.8333, 0.5, 0.2671], ["H", 0.0, 0.8333, 0.2671], ["H", 0.0, 0.3333, 0.2671], ["O", 0.7386, 0.3532, 0.8673], ["O", 0.6776, 0.2123, 0.8158], ["O", 0.3231, 0.5472, 0.7102], ["O", 0.3203, 0.6722, 0.658], ["Be", 0.9861, 0.5186, 0.6954], ["O", 0.9707, 0.3218, 0.9083], ["O", 0.6694, 0.4749, 0.8244], ["O", 0.6552, 0.5121, 0.7585], ["Be", 0.4959, 0.5218, 0.9088], ["O", 0.6637, 0.3597, 0.6582], ["O", 0.4923, 0.1138, 0.8603], ["O", 0.4849, 0.8116, 0.7048], ["O", 0.6823, 0.8126, 0.9632], ["Ti", 0.2653, 0.2773, 0.8851], ["Be", 0.3391, 0.5095, 0.9525], ["Ti", 0.3044, 0.0089, 0.8736], ["Ti", 0.3003, 0.0166, 0.7666], ["Be", 0.3342, 0.168, 0.6963], ["Be", 0.847, 0.829, 0.6734], ["Be", 0.6553, 0.6638, 0.9522], ["Ti", 0.3047, 0.7145, 0.7277], ["O", 0.9379, 0.0514, 0.7582], ["Be", 0.2457, 0.4713, 0.763], ["O", 0.9963, 0.9596, 0.6582], ["Ti", 0.1819, 0.3438, 0.7013], ["O", 0.8857, 0.8242, 0.7098], ["O", 0.8326, 0.1695, 0.6585], ["O", 0.4666, 0.8452, 0.8171], ["Ti", 0.0408, 0.646, 0.8376], ["O", 0.3012, 0.9826, 0.9154], ["Ti", 0.5133, 0.0248, 0.7031], ["Ti", 0.267, 0.6047, 0.8905], ["O", 0.9159, 0.4856, 0.8209], ["Be", 0.0935, 0.6288, 0.7763], ["O", 0.2366, 0.8426, 0.8532], ["Be", 0.1554, 0.9738, 0.6709], ["O", 0.174, 0.8089, 0.9624], ["O", 0.453, 0.375, 0.8946], ["O", 0.5012, 0.0422, 0.962], ["Be", 0.767, 0.4837, 0.9477], ["O", 0.732, 0.9644, 0.8002], ["O", 0.5391, 0.761, 0.7634], ["Be", 0.7467, 0.3812, 0.831], ["O", 0.6219, 0.6133, 0.7075], ["O", 0.2119, 0.3425, 0.9645], ["Be", 0.6288, 0.2093, 0.8809], ["O", 0.6584, 0.6444, 0.9156], ["O", 0.3878, 0.4689, 0.7692], ["O", 0.5969, 0.677, 0.8169], ["O", 0.5101, 0.5159, 0.6581], ["O", 0.8118, 0.7787, 0.7708], ["O", 0.1721, 0.7186, 0.8045], ["Ti", 0.7612, 0.6565, 0.8339], ["Be", 0.8193, 0.9284, 0.7763], ["O", 0.4963, 0.527, 0.9644], ["Be", 0.0165, 0.2096, 0.7685], ["O", 0.1486, 0.6695, 0.7046], ["O", 0.9549, 0.246, 0.7958], ["O", 0.8617, 0.6411, 0.8711], ["Be", 0.5673, 0.8632, 0.7902], ["Be", 0.1894, 0.1889, 0.9517], ["O", 0.2331, 0.1226, 0.861], ["O", 0.8017, 0.1649, 0.962], ["O", 0.8193, 0.6703, 0.6574], ["O", 0.089, 0.543, 0.8667], ["Be", 0.3711, 0.0528, 0.9465], ["Ti", 0.5857, 0.8258, 0.8469], ["O", 0.3769, 0.0154, 0.8045], ["O", 0.1572, 0.1656, 0.9169], ["Be", 0.8167, 0.4886, 0.8864], ["O", 0.8485, 0.4842, 0.9197], ["Be", 0.6665, 0.1644, 0.9474], ["O", 0.2024, 0.5894, 0.7601], ["Be", 0.3153, 0.8488, 0.8195], ["Be", 0.9474, 0.4244, 0.9303], ["O", 0.1912, 0.6891, 0.9166], ["Be", 0.179, 0.6905, 0.6689], ["Ti", 0.8696, 0.1874, 0.6982], ["O", 0.3073, 0.6355, 0.9654], ["O", 0.9925, 0.3766, 0.7059], ["Ti", 0.5712, 0.6189, 0.7767], ["O", 0.1535, 0.3154, 0.7504], ["O", 0.4723, 0.1622, 0.7064], ["O", 0.5044, 0.0049, 0.6607], ["O", 0.319, 0.1515, 0.9631], ["O", 0.7432, 0.7925, 0.8618], ["O", 0.6984, 0.1043, 0.7177], ["O", 0.1824, 0.0158, 0.7063], ["Be", 0.0155, 0.0085, 0.9256], ["O", 0.0322, 0.0399, 0.9622], ["O", 0.1693, 0.8348, 0.6575], ["Ti", 0.8286, 0.7805, 0.8973], ["O", 0.1755, 0.3414, 0.66], ["O", 0.3213, 0.3009, 0.7112], ["O", 0.3646, 0.9122, 0.7391], ["O", 0.0141, 0.8549, 0.9155], ["O", 0.672, 0.1514, 0.9101], ["O", 0.2976, 0.1335, 0.6593], ["Ti", 0.0236, 0.9838, 0.7283], ["Be", 0.9688, 0.7859, 0.7829], ["O", 0.0214, 0.5416, 0.6588], ["O", 0.9471, 0.7567, 0.818], ["Ti", 0.8138, 0.6337, 0.7401], ["O", 0.3422, 0.1928, 0.7623], ["O", 0.693, 0.0119, 0.8601], ["O", 0.8344, 0.5287, 0.7062], ["O", 0.9667, 0.6493, 0.7629], ["O", 0.3609, 0.5387, 0.9174], ["O", 0.7836, 0.6231, 0.9639], ["Ti", 0.498, 0.6619, 0.6876], ["Be", 0.3216, 0.3168, 0.7495], ["O", 0.023, 0.5086, 0.9618], ["Ti", 0.8291, 0.1315, 0.895], ["Be", 0.0421, 0.3735, 0.8728], ["Be", 0.1525, 0.8313, 0.9257], ["O", 0.0133, 0.14, 0.7044], ["O", 0.4376, 0.7312, 0.8725], ["Ti", 0.6845, 0.5117, 0.6806], ["Ti", 0.8132, 0.1531, 0.8216], ["Be", 0.1805, 0.6586, 0.9517], ["O", 0.099, 0.9258, 0.7651], ["Be", 0.5148, 0.1169, 0.8247], ["O", 0.2057, 0.4039, 0.872], ["O", 0.9273, 0.2242, 0.8575], ["O", 0.6864, 0.8203, 0.6608], ["O", 0.8701, 0.9833, 0.9069], ["O", 0.6771, 0.3299, 0.9626]]}, "definitions": "The barrier for holes is the channel's valence edge less the insulator's, and that for electrons is the insulator's conduction edge less the channel's. By our own rule, the glass's valence edge passes over one filled level for every 20 anions, which in oxides usually puts it 0.2 to 0.7 eV under the highest, and with nitrogen can put it further. Its conduction edge passes over up to as many empty levels that are spread over fewer than ten atoms.", "run_times": ["r²SCAN and HSE06 on the channel's crystal (8 atoms): 8 s on 16 vCPUs (Intel Xeon).", "melt, quench and vibrations of the glass with PET-MAD, 6 runs (120 atoms): 2,439 to 3,404 s each on 4 vCPUs (AMD EPYC).", "r²SCAN relaxation of the glass in the DFT code, 6 runs (120 atoms): 126 to 853 s each on 16 vCPUs (AMD EPYC, Intel Xeon).", "levels of the glass in the DFT code, once with HSE06 and twice with dielectric-dependent PBE0, 6 runs (120 atoms): 189 to 798 s each on 16 vCPUs (AMD EPYC, Intel Xeon).", "melt and quench of the insulator on the channel with PET-MAD, 10 runs (295 atoms): 785 to 1,847 s each on 16 vCPUs (AMD EPYC, Intel Xeon).", "r²SCAN relaxation of the stack in the DFT code, 10 runs (391 atoms): 169 to 336 s each on 16 vCPUs (AMD EPYC, Intel Xeon)."]}